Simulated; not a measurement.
{"material": "amorphous Zr₀.₈La₀.₂O₁.₉ on GaN", "family": "amorphous insulators on GaN and silicon carbide", "design": {"channel": "GaN", "host": "Zr", "guest": "La", "share": 0.2, "nitrogen": 0}, "what": "one periodic stack of amorphous Zr₀.₈La₀.₂O₁.₉ and GaN(0001), with two interfaces", "formula": "Ga120La8Zr32H18N120O85", "method": "Quenched from the melt with the learned potential PET-MAD, and partly relaxed in r²SCAN with the channel's inner planes held. The barriers use this stack's line-up, HSE06 edges for the channel, and dielectric-dependent PBE0 edges for the vibrating glass. The channel is two mirrored halves, whose backs are capped with hydrogen and face each other across a gap.", "check_against_measurements": {"summary": "Barriers for holes were compared with 18 photoemission values from three groups, mostly of simple oxides on GaN. A change of insulator within one group's values was 0.63 eV off, against 1.03 eV for predicting no change, but among the metal oxides alone it was hardly better than predicting no change. Barriers for electrons failed the same check (1.6 eV off, no better than no change), and oxynitrides, the interface's own dipole and the other properties are unchecked.", "properties": {"barrier for holes": {"bar": "missed, with an error in a change of 0.63 eV, where 0.5 was allowed and predicting no change gives 1.03", "least_change_taken_as_resolved": "0.65 eV"}}, "failed": {"barrier for electrons": "an error in a change of 1.63 eV, against a bar of 0.50 and 1.60 for predicting no change"}}, "known_limit": "Against 12 measured cases on GaN and SiC, ten of this method's conduction edges were within about 0.8 eV, as often high as low. MgO's was about 3 eV too low, and that of an oxide of Al and Ti 1.5 eV too high. So a change in the barrier for electrons between insulators was no better than predicting none.", "caveats": ["By our own rule, a cell is partly crystallised if its cations' strongest Bragg peak is over half a perfect crystal's. Glassy ones have 0.15 to 0.4 of it, and some lie between.", "The hybrid's gaps of these glasses can miss those of real films by about 2 eV either way. Silica's is 9.9 eV against a measured 8.9 (Afanas'ev and Stesmans, 2000), and MgO's barriers on GaN are 2.3 eV for holes and 0.1 for electrons, against a measured 1.2 and 2.8 (Supardan and colleagues, 2019)."], "against_photoemission": "This very pair wasn't compared. In the check's ZrO₂ on GaN, the insulator's conduction edge over the channel's valence edge is 0.32 eV below one group's measured value, and the barrier for holes is 0.75 eV above one group's measured value. This design may miss by another amount.", "quench_ps": 13.8, "partly_crystallised": false, "strongest_bragg_peak_of_the_cations": 0.209, "barriers_ev": {"electrons": 1.569, "holes": 0.979}, "r2scan_gap_at_one_k_point_ev": 2.395, "largest_force_left_ev_angstrom": 0.072, "structure_from_learned_potential": {"lattice_angstrom": [[9.567, 5.524, 0.0], [-9.567, 5.524, 0.0], [0.0, 0.0, 47.084]], "sites_fractional": [["Ga", 0.993, 0.4971, 0.5953], ["Ga", 0.1662, 0.8309, 0.5981], ["Ga", 0.0017, 0.0014, 0.5971], ["Ga", 0.1706, 0.3304, 0.5939], ["Ga", 0.3276, 0.6628, 0.596], ["Ga", 0.3333, 0.1635, 0.5977], ["Ga", 0.5004, 0.5004, 0.5943], ["Ga", 0.6679, 0.8348, 0.5926], ["Ga", 0.5048, 0.9991, 0.5963], ["Ga", 0.6637, 0.3307, 0.5949], ["Ga", 0.8312, 0.6625, 0.5951], ["Ga", 0.8354, 0.1643, 0.5957], ["N", 0.1622, 0.6644, 0.5826], ["N", 0.3349, 0.9965, 0.5837], ["N", 0.1693, 0.1626, 0.5818], ["N", 0.3336, 0.5009, 0.5815], ["N", 0.496, 0.8296, 0.5826], ["N", 0.4963, 0.3307, 0.5826], ["N", 0.6673, 0.6667, 0.5812], ["N", 0.8371, 0.0006, 0.5814], ["N", 0.6695, 0.166, 0.5822], ["N", 0.8286, 0.4964, 0.5811], ["N", 0.9997, 0.8322, 0.5838], ["N", 0.0016, 0.3332, 0.583], ["Ga", 0.1661, 0.6669, 0.541], ["Ga", 0.3333, 0.9994, 0.5416], ["Ga", 0.1673, 0.1655, 0.5407], ["Ga", 0.3334, 0.5006, 0.5403], ["Ga", 0.4987, 0.8329, 0.5407], ["Ga", 0.4988, 0.3323, 0.5408], ["Ga", 0.667, 0.6664, 0.5401], ["Ga", 0.835, 0.0008, 0.5403], ["Ga", 0.6672, 0.1665, 0.5407], ["Ga", 0.8327, 0.4996, 0.5402], ["Ga", 0.0005, 0.8336, 0.5416], ["Ga", 0.0, 0.3334, 0.5409], ["N", 0.0, 0.5, 0.5272], ["N", 0.1667, 0.8333, 0.5272], ["N", 0.0, 0.0, 0.5272], ["N", 0.1667, 0.3333, 0.5272], ["N", 0.3333, 0.6667, 0.5272], ["N", 0.3333, 0.1667, 0.5272], ["N", 0.5, 0.5, 0.5272], ["N", 0.6667, 0.8333, 0.5272], ["N", 0.5, 0.0, 0.5272], ["N", 0.6667, 0.3333, 0.5272], ["N", 0.8333, 0.6667, 0.5272], ["N", 0.8333, 0.1667, 0.5272], ["Ga", 0.0, 0.5, 0.4856], ["Ga", 0.1667, 0.8333, 0.4856], ["Ga", 0.0, 0.0, 0.4856], ["Ga", 0.1667, 0.3333, 0.4856], ["Ga", 0.3333, 0.6667, 0.4856], ["Ga", 0.3333, 0.1667, 0.4856], ["Ga", 0.5, 0.5, 0.4856], ["Ga", 0.6667, 0.8333, 0.4856], ["Ga", 0.5, 0.0, 0.4856], ["Ga", 0.6667, 0.3333, 0.4856], ["Ga", 0.8333, 0.6667, 0.4856], ["Ga", 0.8333, 0.1667, 0.4856], ["N", 0.1667, 0.6667, 0.472], ["N", 0.3333, 1.0, 0.472], ["N", 0.1667, 0.1667, 0.472], ["N", 0.3333, 0.5, 0.472], ["N", 0.5, 0.8333, 0.472], ["N", 0.5, 0.3333, 0.472], ["N", 0.6667, 0.6667, 0.472], ["N", 0.8333, 1.0, 0.472], ["N", 0.6667, 0.1667, 0.472], ["N", 0.8333, 0.5, 0.472], ["N", 0.0, 0.8333, 0.472], ["N", 1.0, 0.3333, 0.472], ["Ga", 0.1667, 0.6667, 0.4304], ["Ga", 0.3333, 1.0, 0.4304], ["Ga", 0.1667, 0.1667, 0.4304], ["Ga", 0.3333, 0.5, 0.4304], ["Ga", 0.5, 0.8333, 0.4304], ["Ga", 0.5, 0.3333, 0.4304], ["Ga", 0.6667, 0.6667, 0.4304], ["Ga", 0.8333, 1.0, 0.4304], ["Ga", 0.6667, 0.1667, 0.4304], ["Ga", 0.8333, 0.5, 0.4304], ["Ga", 0.0, 0.8333, 0.4304], ["Ga", 1.0, 0.3333, 0.4304], ["N", 0.0, 0.5, 0.4168], ["N", 0.1667, 0.8333, 0.4168], ["N", 0.0, 0.0, 0.4168], ["N", 0.1667, 0.3333, 0.4168], ["N", 0.3333, 0.6667, 0.4168], ["N", 0.3333, 0.1667, 0.4168], ["N", 0.5, 0.5, 0.4168], ["N", 0.6667, 0.8333, 0.4168], ["N", 0.5, 0.0, 0.4168], ["N", 0.6667, 0.3333, 0.4168], ["N", 0.8333, 0.6667, 0.4168], ["N", 0.8333, 0.1667, 0.4168], ["Ga", 0.0, 0.5, 0.3753], ["Ga", 0.1667, 0.8333, 0.3753], ["Ga", 0.0, 0.0, 0.3753], ["Ga", 0.1667, 0.3333, 0.3753], ["Ga", 0.3333, 0.6667, 0.3753], ["Ga", 0.3333, 0.1667, 0.3753], ["Ga", 0.5, 0.5, 0.3753], ["Ga", 0.6667, 0.8333, 0.3753], ["Ga", 0.5, 0.0, 0.3753], ["Ga", 0.6667, 0.3333, 0.3753], ["Ga", 0.8333, 0.6667, 0.3753], ["Ga", 0.8333, 0.1667, 0.3753], ["N", 0.1667, 0.6667, 0.3617], ["N", 0.3333, 1.0, 0.3617], ["N", 0.1667, 0.1667, 0.3617], ["N", 0.3333, 0.5, 0.3617], ["N", 0.5, 0.8333, 0.3617], ["N", 0.5, 0.3333, 0.3617], ["N", 0.6667, 0.6667, 0.3617], ["N", 0.8333, 1.0, 0.3617], ["N", 0.6667, 0.1667, 0.3617], ["N", 0.8333, 0.5, 0.3617], ["N", 0.0, 0.8333, 0.3617], ["N", 1.0, 0.3333, 0.3617], ["H", 0.3333, 1.0, 0.34], ["H", 0.1667, 0.1667, 0.34], ["H", 0.3333, 0.5, 0.34], ["H", 0.5, 0.8333, 0.34], ["H", 0.6667, 0.6667, 0.34], ["H", 0.6667, 0.1667, 0.34], ["H", 0.8333, 0.5, 0.34], ["H", 0.0, 0.8333, 0.34], ["H", 1.0, 0.3333, 0.34], ["Ga", 0.0001, 0.4982, 0.0006], ["Ga", 0.1707, 0.8333, 0.0005], ["Ga", 0.001, 0.0041, 0.9979], ["Ga", 0.169, 0.334, 0.0005], ["Ga", 0.3393, 0.6714, 0.0029], ["Ga", 0.3334, 0.1674, 0.0016], ["Ga", 0.5013, 0.5018, 0.0004], ["Ga", 0.6696, 0.8386, 0.9992], ["Ga", 0.5038, 0.0008, 0.0013], ["Ga", 0.6642, 0.3303, 0.0013], ["Ga", 0.8397, 0.6677, 0.0006], ["Ga", 0.8334, 0.1675, 0.9978], ["N", 0.1669, 0.6638, 0.0143], ["N", 0.3363, 0.001, 0.0139], ["N", 0.1664, 0.1667, 0.0137], ["N", 0.3348, 0.5002, 0.0143], ["N", 0.5064, 0.8379, 0.0149], ["N", 0.5003, 0.3355, 0.0139], ["N", 0.6703, 0.6704, 0.0127], ["N", 0.8355, 0.0034, 0.0127], ["N", 0.67, 0.1667, 0.0141], ["N", 0.8331, 0.4981, 0.0138], ["N", 0.0042, 0.8385, 0.0126], ["N", 0.0004, 0.3315, 0.0127], ["Ga", 0.1663, 0.666, 0.0555], ["Ga", 0.3338, 0.9999, 0.0553], ["Ga", 0.166, 0.1662, 0.0551], ["Ga", 0.3335, 0.4995, 0.0555], ["Ga", 0.5017, 0.8345, 0.0559], ["Ga", 0.5002, 0.3339, 0.0554], ["Ga", 0.6672, 0.6676, 0.0547], ["Ga", 0.8339, 0.0008, 0.0544], ["Ga", 0.6678, 0.1665, 0.0553], ["Ga", 0.8333, 0.4998, 0.0553], ["Ga", 0.0008, 0.8349, 0.0546], ["Ga", 0.9996, 0.3325, 0.0547], ["N", 0.0, 0.5, 0.0688], ["N", 0.1667, 0.8333, 0.0688], ["N", 0.0, 0.0, 0.0688], ["N", 0.1667, 0.3333, 0.0688], ["N", 0.3333, 0.6667, 0.0688], ["N", 0.3333, 0.1667, 0.0688], ["N", 0.5, 0.5, 0.0688], ["N", 0.6667, 0.8333, 0.0688], ["N", 0.5, 0.0, 0.0688], ["N", 0.6667, 0.3333, 0.0688], ["N", 0.8333, 0.6667, 0.0688], ["N", 0.8333, 0.1667, 0.0688], ["Ga", 0.0, 0.5, 0.1103], ["Ga", 0.1667, 0.8333, 0.1103], ["Ga", 0.0, 0.0, 0.1103], ["Ga", 0.1667, 0.3333, 0.1103], ["Ga", 0.3333, 0.6667, 0.1103], ["Ga", 0.3333, 0.1667, 0.1103], ["Ga", 0.5, 0.5, 0.1103], ["Ga", 0.6667, 0.8333, 0.1103], ["Ga", 0.5, 0.0, 0.1103], ["Ga", 0.6667, 0.3333, 0.1103], ["Ga", 0.8333, 0.6667, 0.1103], ["Ga", 0.8333, 0.1667, 0.1103], ["N", 0.1667, 0.6667, 0.1239], ["N", 0.3333, 1.0, 0.1239], ["N", 0.1667, 0.1667, 0.1239], ["N", 0.3333, 0.5, 0.1239], ["N", 0.5, 0.8333, 0.1239], ["N", 0.5, 0.3333, 0.1239], ["N", 0.6667, 0.6667, 0.1239], ["N", 0.8333, 1.0, 0.1239], ["N", 0.6667, 0.1667, 0.1239], ["N", 0.8333, 0.5, 0.1239], ["N", 0.0, 0.8333, 0.1239], ["N", 1.0, 0.3333, 0.1239], ["Ga", 0.1667, 0.6667, 0.1655], ["Ga", 0.3333, 1.0, 0.1655], ["Ga", 0.1667, 0.1667, 0.1655], ["Ga", 0.3333, 0.5, 0.1655], ["Ga", 0.5, 0.8333, 0.1655], ["Ga", 0.5, 0.3333, 0.1655], ["Ga", 0.6667, 0.6667, 0.1655], ["Ga", 0.8333, 1.0, 0.1655], ["Ga", 0.6667, 0.1667, 0.1655], ["Ga", 0.8333, 0.5, 0.1655], ["Ga", 0.0, 0.8333, 0.1655], ["Ga", 1.0, 0.3333, 0.1655], ["N", 0.0, 0.5, 0.1791], ["N", 0.1667, 0.8333, 0.1791], ["N", 0.0, 0.0, 0.1791], ["N", 0.1667, 0.3333, 0.1791], ["N", 0.3333, 0.6667, 0.1791], ["N", 0.3333, 0.1667, 0.1791], ["N", 0.5, 0.5, 0.1791], ["N", 0.6667, 0.8333, 0.1791], ["N", 0.5, 0.0, 0.1791], ["N", 0.6667, 0.3333, 0.1791], ["N", 0.8333, 0.6667, 0.1791], ["N", 0.8333, 0.1667, 0.1791], ["Ga", 0.0, 0.5, 0.2206], ["Ga", 0.1667, 0.8333, 0.2206], ["Ga", 0.0, 0.0, 0.2206], ["Ga", 0.1667, 0.3333, 0.2206], ["Ga", 0.3333, 0.6667, 0.2206], ["Ga", 0.3333, 0.1667, 0.2206], ["Ga", 0.5, 0.5, 0.2206], ["Ga", 0.6667, 0.8333, 0.2206], ["Ga", 0.5, 0.0, 0.2206], ["Ga", 0.6667, 0.3333, 0.2206], ["Ga", 0.8333, 0.6667, 0.2206], ["Ga", 0.8333, 0.1667, 0.2206], ["N", 0.1667, 0.6667, 0.2342], ["N", 0.3333, 1.0, 0.2342], ["N", 0.1667, 0.1667, 0.2342], ["N", 0.3333, 0.5, 0.2342], ["N", 0.5, 0.8333, 0.2342], ["N", 0.5, 0.3333, 0.2342], ["N", 0.6667, 0.6667, 0.2342], ["N", 0.8333, 1.0, 0.2342], ["N", 0.6667, 0.1667, 0.2342], ["N", 0.8333, 0.5, 0.2342], ["N", 0.0, 0.8333, 0.2342], ["N", 1.0, 0.3333, 0.2342], ["H", 0.3333, 1.0, 0.2559], ["H", 0.1667, 0.1667, 0.2559], ["H", 0.3333, 0.5, 0.2559], ["H", 0.5, 0.8333, 0.2559], ["H", 0.6667, 0.6667, 0.2559], ["H", 0.6667, 0.1667, 0.2559], ["H", 0.8333, 0.5, 0.2559], ["H", 0.0, 0.8333, 0.2559], ["H", 1.0, 0.3333, 0.2559], ["O", 0.0928, 0.8034, 0.9082], ["Zr", 0.846, 0.0349, 0.9282], ["Zr", 0.3776, 0.8927, 0.7134], ["O", 0.9605, 0.504, 0.6342], ["La", 0.493, 0.359, 0.8799], ["O", 0.0215, 0.1289, 0.9075], ["O", 0.2888, 0.6356, 0.6353], ["O", 0.3928, 0.4758, 0.7551], ["O", 0.3694, 0.4164, 0.694], ["O", 0.1148, 0.1397, 0.6875], ["O", 0.1174, 0.0653, 0.7851], ["O", 0.4054, 0.954, 0.9107], ["O", 0.0591, 0.4333, 0.8526], ["Zr", 0.9103, 0.7072, 0.8864], ["La", 0.0708, 0.2044, 0.746], ["O", 0.7048, 0.42, 0.8543], ["Zr", 0.721, 0.1926, 0.7207], ["O", 0.841, 0.6609, 0.9614], ["Zr", 0.2496, 0.9588, 0.8803], ["Zr", 0.2832, 0.1584, 0.8161], ["O", 0.7874, 0.451, 0.7942], ["Zr", 0.0992, 0.6608, 0.9346], ["O", 0.5144, 0.6786, 0.9174], ["O", 0.1948, 0.3459, 0.9609], ["O", 0.4926, 0.6736, 0.6772], ["O", 0.5686, 0.0573, 0.8033], ["O", 0.2573, 0.642, 0.9193], ["Zr", 0.4757, 0.8407, 0.9323], ["O", 0.351, 0.379, 0.8226], ["O", 0.4312, 0.2328, 0.7859], ["La", 0.5704, 0.0151, 0.8519], ["La", 0.6812, 0.8874, 0.7613], ["Zr", 0.2939, 0.5921, 0.7674], ["O", 0.3146, 0.3685, 0.9111], ["O", 0.0279, 0.0291, 0.636], ["O", 0.8277, 0.1758, 0.9575], ["O", 0.9563, 0.5453, 0.6873], ["O", 0.0559, 0.3084, 0.7908], ["O", 0.6085, 0.264, 0.9103], ["Zr", 0.3359, 0.5177, 0.9374], ["Zr", 0.1302, 0.6383, 0.659], ["Zr", 0.7081, 0.9963, 0.663], ["O", 0.1965, 0.3206, 0.6324], ["O", 0.1831, 0.8069, 0.9627], ["O", 0.9102, 0.5241, 0.9082], ["Zr", 0.7928, 0.5754, 0.8245], ["Zr", 0.8727, 0.3828, 0.8687], ["La", 0.1633, 0.7201, 0.8234], ["O", 0.8337, 0.135, 0.7473], ["O", 0.4959, 0.5634, 0.8637], ["O", 0.8644, 0.3871, 0.7355], ["O", 0.7199, 0.5892, 0.6868], ["O", 0.2139, 0.7127, 0.699], ["O", 0.3373, 0.0202, 0.6859], ["O", 0.6511, 0.9391, 0.9034], ["O", 0.6343, 0.5872, 0.8047], ["Zr", 0.329, 0.4887, 0.6585], ["Zr", 0.5081, 0.1433, 0.6601], ["O", 0.1449, 0.4583, 0.7386], ["O", 0.6868, 0.8534, 0.9586], ["Zr", 0.8067, 0.3391, 0.9355], ["O", 0.8516, 0.1488, 0.635], ["O", 0.6119, 0.2352, 0.7519], ["O", 0.6697, 0.6717, 0.7368], ["O", 0.6416, 0.293, 0.9627], ["Zr", 0.6678, 0.6904, 0.6561], ["O", 0.8236, 0.8391, 0.9105], ["Zr", 0.4628, 0.1304, 0.9372], ["Zr", 0.4772, 0.5865, 0.7179], ["Zr", 0.4826, 0.615, 0.8222], ["Zr", 0.868, 0.7778, 0.7131], ["O", 0.5435, 0.99, 0.7427], ["O", 0.0186, 0.8368, 0.6851], ["O", 0.9651, 0.7009, 0.7395], ["O", 0.9672, 0.7641, 0.8021], ["O", 0.5078, 0.5215, 0.9606], ["O", 0.1267, 0.4315, 0.6725], ["Zr", 0.1504, 0.3558, 0.8277], ["Zr", 0.0302, 0.2229, 0.6621], ["O", 0.1601, 0.8179, 0.6379], ["O", 0.1627, 0.6758, 0.769], ["O", 0.6476, 0.3202, 0.6342], ["O", 0.3215, 0.8553, 0.8564], ["O", 0.6818, 0.8497, 0.6318], ["O", 0.4906, 0.7335, 0.7877], ["Zr", 0.4484, 0.0623, 0.773], ["O", 0.5087, 0.9964, 0.9613], ["O", 0.1188, 0.1646, 0.8385], ["O", 0.9516, 0.9314, 0.743], ["O", 0.3831, 0.69, 0.9651], ["O", 0.4131, 0.7183, 0.7325], ["O", 0.5014, 0.5265, 0.6334], ["O", 0.7948, 0.6322, 0.634], ["O", 0.6925, 0.5852, 0.9033], ["Zr", 0.1542, 0.0032, 0.6643], ["O", 0.3426, 0.138, 0.6371], ["O", 0.7642, 0.864, 0.6849], ["O", 0.5703, 0.0167, 0.6895], ["O", 0.5905, 0.8144, 0.8454], ["O", 0.9584, 0.6094, 0.8533], ["O", 0.5492, 0.0186, 0.6355], ["La", 0.6093, 0.4395, 0.7638], ["O", 0.7838, 0.2181, 0.8426], ["Zr", 0.0387, 0.5615, 0.7288], ["Zr", 0.0879, 0.8747, 0.7675], ["La", 0.9298, 0.951, 0.8262], ["O", 0.6638, 0.2909, 0.6871], ["O", 0.2639, 0.9545, 0.7998], ["Zr", 0.6933, 0.6739, 0.9416], ["O", 0.0031, 0.0409, 0.9589], ["O", 0.849, 0.2537, 0.9028], ["O", 0.8529, 0.1571, 0.6889], ["O", 0.8033, 0.0086, 0.7993], ["O", 0.2793, 0.947, 0.7433], ["O", 0.2734, 0.5669, 0.8135], ["O", 0.3273, 0.1628, 0.9622], ["La", 0.8079, 0.2408, 0.7922], ["Zr", 0.1825, 0.1831, 0.9333], ["O", 0.3723, 0.1314, 0.8522], ["Zr", 0.6416, 0.7469, 0.8813], ["Zr", 0.7874, 0.4748, 0.6622], ["O", 0.7921, 0.7348, 0.8546], ["O", 0.0702, 0.8887, 0.86], ["O", 0.3049, 0.1241, 0.9091], ["O", 0.9822, 0.4854, 0.9605]]}, "structure_after_r2scan": {"lattice_angstrom": [[9.567, 5.524, 0.0], [-9.567, 5.524, 0.0], [0.0, 0.0, 47.084]], "sites_fractional": [["Ga", 0.9915, 0.4972, 0.5955], ["Ga", 0.1646, 0.8312, 0.5981], ["Ga", 0.9999, 0.0011, 0.597], ["Ga", 0.1684, 0.3301, 0.5942], ["Ga", 0.3257, 0.6627, 0.5962], ["Ga", 0.3314, 0.1635, 0.5976], ["Ga", 0.4986, 0.5004, 0.5946], ["Ga", 0.6664, 0.8347, 0.5928], ["Ga", 0.503, 0.9993, 0.5962], ["Ga", 0.6624, 0.3305, 0.5949], ["Ga", 0.8293, 0.6624, 0.5954], ["Ga", 0.8337, 0.1639, 0.5958], ["N", 0.1607, 0.6645, 0.5826], ["N", 0.3335, 0.9969, 0.5835], ["N", 0.1677, 0.163, 0.5818], ["N", 0.3319, 0.5007, 0.5817], ["N", 0.4945, 0.8295, 0.5826], ["N", 0.4951, 0.331, 0.5825], ["N", 0.6654, 0.6665, 0.5813], ["N", 0.8355, 0.0005, 0.5813], ["N", 0.6683, 0.166, 0.5821], ["N", 0.8271, 0.4966, 0.5812], ["N", 0.9981, 0.8318, 0.5837], ["N", 0.9999, 0.3332, 0.583], ["Ga", 0.1659, 0.6669, 0.5412], ["Ga", 0.3331, 0.9994, 0.5417], ["Ga", 0.1672, 0.1657, 0.5408], ["Ga", 0.3333, 0.5006, 0.5406], ["Ga", 0.4984, 0.8328, 0.5408], ["Ga", 0.4987, 0.3325, 0.541], ["Ga", 0.6668, 0.6664, 0.5403], ["Ga", 0.8348, 0.0008, 0.5404], ["Ga", 0.6671, 0.1666, 0.5408], ["Ga", 0.8325, 0.4997, 0.5403], ["Ga", 0.0001, 0.8335, 0.5417], ["Ga", 0.9999, 0.3335, 0.5411], ["N", 0.0, 0.5, 0.5272], ["N", 0.1667, 0.8333, 0.5272], ["N", 0.0, 0.0, 0.5272], ["N", 0.1667, 0.3333, 0.5272], ["N", 0.3333, 0.6667, 0.5272], ["N", 0.3333, 0.1667, 0.5272], ["N", 0.5, 0.5, 0.5272], ["N", 0.6667, 0.8333, 0.5272], ["N", 0.5, 0.0, 0.5272], ["N", 0.6667, 0.3333, 0.5272], ["N", 0.8333, 0.6667, 0.5272], ["N", 0.8333, 0.1667, 0.5272], ["Ga", 0.0, 0.5, 0.4856], ["Ga", 0.1667, 0.8333, 0.4856], ["Ga", 0.0, 0.0, 0.4856], ["Ga", 0.1667, 0.3333, 0.4856], ["Ga", 0.3333, 0.6667, 0.4856], ["Ga", 0.3333, 0.1667, 0.4856], ["Ga", 0.5, 0.5, 0.4856], ["Ga", 0.6667, 0.8333, 0.4856], ["Ga", 0.5, 0.0, 0.4856], ["Ga", 0.6667, 0.3333, 0.4856], ["Ga", 0.8333, 0.6667, 0.4856], ["Ga", 0.8333, 0.1667, 0.4856], ["N", 0.1667, 0.6667, 0.472], ["N", 0.3333, 1.0, 0.472], ["N", 0.1667, 0.1667, 0.472], ["N", 0.3333, 0.5, 0.472], ["N", 0.5, 0.8333, 0.472], ["N", 0.5, 0.3333, 0.472], ["N", 0.6667, 0.6667, 0.472], ["N", 0.8333, 1.0, 0.472], ["N", 0.6667, 0.1667, 0.472], ["N", 0.8333, 0.5, 0.472], ["N", 0.0, 0.8333, 0.472], ["N", 1.0, 0.3333, 0.472], ["Ga", 0.1667, 0.6667, 0.4304], ["Ga", 0.3333, 1.0, 0.4304], ["Ga", 0.1667, 0.1667, 0.4304], ["Ga", 0.3333, 0.5, 0.4304], ["Ga", 0.5, 0.8333, 0.4304], ["Ga", 0.5, 0.3333, 0.4304], ["Ga", 0.6667, 0.6667, 0.4304], ["Ga", 0.8333, 1.0, 0.4304], ["Ga", 0.6667, 0.1667, 0.4304], ["Ga", 0.8333, 0.5, 0.4304], ["Ga", 0.0, 0.8333, 0.4304], ["Ga", 1.0, 0.3333, 0.4304], ["N", 0.0, 0.5, 0.4168], ["N", 0.1667, 0.8333, 0.4168], ["N", 0.0, 0.0, 0.4168], ["N", 0.1667, 0.3333, 0.4168], ["N", 0.3333, 0.6667, 0.4168], ["N", 0.3333, 0.1667, 0.4168], ["N", 0.5, 0.5, 0.4168], ["N", 0.6667, 0.8333, 0.4168], ["N", 0.5, 0.0, 0.4168], ["N", 0.6667, 0.3333, 0.4168], ["N", 0.8333, 0.6667, 0.4168], ["N", 0.8333, 0.1667, 0.4168], ["Ga", 0.0, 0.5, 0.3753], ["Ga", 0.1667, 0.8333, 0.3753], ["Ga", 0.0, 0.0, 0.3753], ["Ga", 0.1667, 0.3333, 0.3753], ["Ga", 0.3333, 0.6667, 0.3753], ["Ga", 0.3333, 0.1667, 0.3753], ["Ga", 0.5, 0.5, 0.3753], ["Ga", 0.6667, 0.8333, 0.3753], ["Ga", 0.5, 0.0, 0.3753], ["Ga", 0.6667, 0.3333, 0.3753], ["Ga", 0.8333, 0.6667, 0.3753], ["Ga", 0.8333, 0.1667, 0.3753], ["N", 0.1667, 0.6667, 0.3617], ["N", 0.3333, 1.0, 0.3617], ["N", 0.1667, 0.1667, 0.3617], ["N", 0.3333, 0.5, 0.3617], ["N", 0.5, 0.8333, 0.3617], ["N", 0.5, 0.3333, 0.3617], ["N", 0.6667, 0.6667, 0.3617], ["N", 0.8333, 1.0, 0.3617], ["N", 0.6667, 0.1667, 0.3617], ["N", 0.8333, 0.5, 0.3617], ["N", 0.0, 0.8333, 0.3617], ["N", 1.0, 0.3333, 0.3617], ["H", 0.3333, 1.0, 0.34], ["H", 0.1667, 0.1667, 0.34], ["H", 0.3333, 0.5, 0.34], ["H", 0.5, 0.8333, 0.34], ["H", 0.6667, 0.6667, 0.34], ["H", 0.6667, 0.1667, 0.34], ["H", 0.8333, 0.5, 0.34], ["H", 0.0, 0.8333, 0.34], ["H", 1.0, 0.3333, 0.34], ["Ga", 1.0, 0.4992, 0.0003], ["Ga", 0.1701, 0.8343, 0.0004], ["Ga", 0.0007, 0.0051, 0.9979], ["Ga", 0.1687, 0.335, 0.0005], ["Ga", 0.339, 0.6723, 0.0027], ["Ga", 0.3329, 0.1682, 0.0015], ["Ga", 0.5005, 0.5025, 0.0002], ["Ga", 0.6696, 0.8393, 0.9992], ["Ga", 0.5036, 0.0017, 0.001], ["Ga", 0.6638, 0.331, 0.0011], ["Ga", 0.8387, 0.6681, 0.0004], ["Ga", 0.8331, 0.1684, 0.9978], ["N", 0.1667, 0.6648, 0.0142], ["N", 0.3363, 0.0018, 0.0138], ["N", 0.1663, 0.1678, 0.0138], ["N", 0.3347, 0.5013, 0.0143], ["N", 0.5064, 0.8389, 0.0148], ["N", 0.5001, 0.3364, 0.0139], ["N", 0.6698, 0.6709, 0.0128], ["N", 0.8354, 0.0044, 0.0128], ["N", 0.6696, 0.1674, 0.0141], ["N", 0.8331, 0.4988, 0.0137], ["N", 0.0036, 0.839, 0.0127], ["N", 0.0002, 0.3325, 0.0128], ["Ga", 0.1662, 0.6661, 0.0554], ["Ga", 0.3339, 0.0001, 0.0552], ["Ga", 0.1659, 0.1664, 0.0551], ["Ga", 0.3334, 0.4997, 0.0554], ["Ga", 0.5018, 0.8347, 0.0557], ["Ga", 0.5001, 0.334, 0.0553], ["Ga", 0.6671, 0.6677, 0.0546], ["Ga", 0.8337, 0.001, 0.0544], ["Ga", 0.6676, 0.1665, 0.0551], ["Ga", 0.8333, 0.4999, 0.0552], ["Ga", 0.0006, 0.8349, 0.0545], ["Ga", 0.9995, 0.3327, 0.0546], ["N", 0.0, 0.5, 0.0688], ["N", 0.1667, 0.8333, 0.0688], ["N", 0.0, 0.0, 0.0688], ["N", 0.1667, 0.3333, 0.0688], ["N", 0.3333, 0.6667, 0.0688], ["N", 0.3333, 0.1667, 0.0688], ["N", 0.5, 0.5, 0.0688], ["N", 0.6667, 0.8333, 0.0688], ["N", 0.5, 0.0, 0.0688], ["N", 0.6667, 0.3333, 0.0688], ["N", 0.8333, 0.6667, 0.0688], ["N", 0.8333, 0.1667, 0.0688], ["Ga", 0.0, 0.5, 0.1103], ["Ga", 0.1667, 0.8333, 0.1103], ["Ga", 0.0, 0.0, 0.1103], ["Ga", 0.1667, 0.3333, 0.1103], ["Ga", 0.3333, 0.6667, 0.1103], ["Ga", 0.3333, 0.1667, 0.1103], ["Ga", 0.5, 0.5, 0.1103], ["Ga", 0.6667, 0.8333, 0.1103], ["Ga", 0.5, 0.0, 0.1103], ["Ga", 0.6667, 0.3333, 0.1103], ["Ga", 0.8333, 0.6667, 0.1103], ["Ga", 0.8333, 0.1667, 0.1103], ["N", 0.1667, 0.6667, 0.1239], ["N", 0.3333, 1.0, 0.1239], ["N", 0.1667, 0.1667, 0.1239], ["N", 0.3333, 0.5, 0.1239], ["N", 0.5, 0.8333, 0.1239], ["N", 0.5, 0.3333, 0.1239], ["N", 0.6667, 0.6667, 0.1239], ["N", 0.8333, 1.0, 0.1239], ["N", 0.6667, 0.1667, 0.1239], ["N", 0.8333, 0.5, 0.1239], ["N", 0.0, 0.8333, 0.1239], ["N", 1.0, 0.3333, 0.1239], ["Ga", 0.1667, 0.6667, 0.1655], ["Ga", 0.3333, 1.0, 0.1655], ["Ga", 0.1667, 0.1667, 0.1655], ["Ga", 0.3333, 0.5, 0.1655], ["Ga", 0.5, 0.8333, 0.1655], ["Ga", 0.5, 0.3333, 0.1655], ["Ga", 0.6667, 0.6667, 0.1655], ["Ga", 0.8333, 1.0, 0.1655], ["Ga", 0.6667, 0.1667, 0.1655], ["Ga", 0.8333, 0.5, 0.1655], ["Ga", 0.0, 0.8333, 0.1655], ["Ga", 1.0, 0.3333, 0.1655], ["N", 0.0, 0.5, 0.1791], ["N", 0.1667, 0.8333, 0.1791], ["N", 0.0, 0.0, 0.1791], ["N", 0.1667, 0.3333, 0.1791], ["N", 0.3333, 0.6667, 0.1791], ["N", 0.3333, 0.1667, 0.1791], ["N", 0.5, 0.5, 0.1791], ["N", 0.6667, 0.8333, 0.1791], ["N", 0.5, 0.0, 0.1791], ["N", 0.6667, 0.3333, 0.1791], ["N", 0.8333, 0.6667, 0.1791], ["N", 0.8333, 0.1667, 0.1791], ["Ga", 0.0, 0.5, 0.2206], ["Ga", 0.1667, 0.8333, 0.2206], ["Ga", 0.0, 0.0, 0.2206], ["Ga", 0.1667, 0.3333, 0.2206], ["Ga", 0.3333, 0.6667, 0.2206], ["Ga", 0.3333, 0.1667, 0.2206], ["Ga", 0.5, 0.5, 0.2206], ["Ga", 0.6667, 0.8333, 0.2206], ["Ga", 0.5, 0.0, 0.2206], ["Ga", 0.6667, 0.3333, 0.2206], ["Ga", 0.8333, 0.6667, 0.2206], ["Ga", 0.8333, 0.1667, 0.2206], ["N", 0.1667, 0.6667, 0.2342], ["N", 0.3333, 1.0, 0.2342], ["N", 0.1667, 0.1667, 0.2342], ["N", 0.3333, 0.5, 0.2342], ["N", 0.5, 0.8333, 0.2342], ["N", 0.5, 0.3333, 0.2342], ["N", 0.6667, 0.6667, 0.2342], ["N", 0.8333, 1.0, 0.2342], ["N", 0.6667, 0.1667, 0.2342], ["N", 0.8333, 0.5, 0.2342], ["N", 0.0, 0.8333, 0.2342], ["N", 1.0, 0.3333, 0.2342], ["H", 0.3333, 1.0, 0.2559], ["H", 0.1667, 0.1667, 0.2559], ["H", 0.3333, 0.5, 0.2559], ["H", 0.5, 0.8333, 0.2559], ["H", 0.6667, 0.6667, 0.2559], ["H", 0.6667, 0.1667, 0.2559], ["H", 0.8333, 0.5, 0.2559], ["H", 0.0, 0.8333, 0.2559], ["H", 1.0, 0.3333, 0.2559], ["O", 0.0888, 0.8056, 0.9081], ["Zr", 0.8422, 0.0331, 0.9287], ["Zr", 0.3696, 0.894, 0.7133], ["O", 0.9575, 0.5036, 0.6341], ["La", 0.4873, 0.3597, 0.8797], ["O", 0.0178, 0.131, 0.9081], ["O", 0.2846, 0.6358, 0.6352], ["O", 0.3852, 0.48, 0.7554], ["O", 0.3666, 0.4184, 0.694], ["O", 0.1074, 0.1413, 0.6875], ["O", 0.1098, 0.0655, 0.785], ["O", 0.4014, 0.9554, 0.9104], ["O", 0.0537, 0.434, 0.854], ["Zr", 0.9065, 0.7084, 0.8862], ["La", 0.0583, 0.1979, 0.7476], ["O", 0.697, 0.4219, 0.8542], ["Zr", 0.7116, 0.1938, 0.7205], ["O", 0.8372, 0.6602, 0.9614], ["Zr", 0.2462, 0.9614, 0.8801], ["Zr", 0.2749, 0.159, 0.8163], ["O", 0.7798, 0.454, 0.7941], ["Zr", 0.0956, 0.6636, 0.9345], ["O", 0.5113, 0.6795, 0.9177], ["O", 0.1933, 0.3479, 0.9611], ["O", 0.4868, 0.6755, 0.6773], ["O", 0.5611, 0.0596, 0.8027], ["O", 0.2556, 0.6465, 0.9193], ["Zr", 0.4706, 0.8415, 0.9319], ["O", 0.3427, 0.3796, 0.8237], ["O", 0.4194, 0.2351, 0.7854], ["La", 0.5658, 0.0159, 0.8513], ["La", 0.6675, 0.8878, 0.7616], ["Zr", 0.2851, 0.595, 0.7681], ["O", 0.3096, 0.3691, 0.9112], ["O", 0.0235, 0.0261, 0.6357], ["O", 0.8261, 0.1766, 0.9577], ["O", 0.9519, 0.5464, 0.6868], ["O", 0.0459, 0.3074, 0.7918], ["O", 0.6048, 0.2653, 0.9102], ["Zr", 0.3324, 0.5195, 0.9372], ["Zr", 0.1263, 0.6405, 0.6589], ["Zr", 0.7012, 0.9956, 0.6629], ["O", 0.1888, 0.3214, 0.6328], ["O", 0.1801, 0.8084, 0.9628], ["O", 0.9066, 0.5267, 0.9085], ["Zr", 0.7853, 0.5772, 0.8245], ["Zr", 0.8662, 0.3845, 0.8688], ["La", 0.1563, 0.7238, 0.8238], ["O", 0.8233, 0.1365, 0.7471], ["O", 0.49, 0.5669, 0.8643], ["O", 0.856, 0.3887, 0.7343], ["O", 0.7167, 0.5907, 0.6866], ["O", 0.2069, 0.7136, 0.6988], ["O", 0.3308, 0.0217, 0.6857], ["O", 0.6479, 0.9396, 0.9036], ["O", 0.6258, 0.5887, 0.805], ["Zr", 0.3245, 0.4891, 0.6587], ["Zr", 0.5022, 0.1439, 0.6599], ["O", 0.1359, 0.4607, 0.7396], ["O", 0.6874, 0.854, 0.9589], ["Zr", 0.8051, 0.3407, 0.9357], ["O", 0.8474, 0.1486, 0.6349], ["O", 0.6065, 0.239, 0.7525], ["O", 0.6612, 0.6743, 0.7363], ["O", 0.6395, 0.294, 0.9627], ["Zr", 0.6627, 0.6903, 0.6563], ["O", 0.8213, 0.8406, 0.9106], ["Zr", 0.4599, 0.1318, 0.937], ["Zr", 0.4673, 0.5881, 0.7183], ["Zr", 0.4731, 0.6146, 0.8228], ["Zr", 0.861, 0.7792, 0.713], ["O", 0.5339, 0.9936, 0.7423], ["O", 0.0109, 0.8382, 0.6847], ["O", 0.9582, 0.7024, 0.7393], ["O", 0.9587, 0.7638, 0.802], ["O", 0.5052, 0.5221, 0.9607], ["O", 0.1234, 0.4332, 0.6733], ["Zr", 0.1414, 0.3557, 0.8286], ["Zr", 0.0233, 0.2267, 0.6629], ["O", 0.1566, 0.8179, 0.6377], ["O", 0.1546, 0.679, 0.7696], ["O", 0.6445, 0.3197, 0.6339], ["O", 0.3188, 0.8596, 0.8562], ["O", 0.6781, 0.8493, 0.6318], ["O", 0.4806, 0.735, 0.7887], ["Zr", 0.4401, 0.0659, 0.7728], ["O", 0.5054, 0.9968, 0.9611], ["O", 0.1101, 0.1632, 0.8384], ["O", 0.9455, 0.9327, 0.7429], ["O", 0.3811, 0.6911, 0.965], ["O", 0.4052, 0.7218, 0.733], ["O", 0.4965, 0.5259, 0.6335], ["O", 0.7897, 0.6323, 0.6339], ["O", 0.6897, 0.5879, 0.9032], ["Zr", 0.148, 0.0054, 0.6646], ["O", 0.3381, 0.1392, 0.6368], ["O", 0.7586, 0.8653, 0.6847], ["O", 0.5626, 0.0168, 0.6891], ["O", 0.5888, 0.8172, 0.8455], ["O", 0.9502, 0.6077, 0.8531], ["O", 0.5432, 0.0184, 0.6353], ["La", 0.6005, 0.4425, 0.7639], ["O", 0.7775, 0.2217, 0.8424], ["Zr", 0.0309, 0.5626, 0.7286], ["Zr", 0.0809, 0.8735, 0.7675], ["La", 0.9214, 0.9499, 0.8257], ["O", 0.6544, 0.2925, 0.6871], ["O", 0.2564, 0.9563, 0.7997], ["Zr", 0.6895, 0.6736, 0.9414], ["O", 0.0023, 0.0421, 0.9593], ["O", 0.844, 0.2561, 0.9028], ["O", 0.8431, 0.1592, 0.6885], ["O", 0.7956, 0.0081, 0.7989], ["O", 0.2708, 0.9484, 0.7431], ["O", 0.2633, 0.5661, 0.8138], ["O", 0.3255, 0.1639, 0.9624], ["La", 0.7995, 0.2447, 0.7917], ["Zr", 0.1795, 0.1842, 0.9336], ["O", 0.3669, 0.1344, 0.8522], ["Zr", 0.6385, 0.7498, 0.8814], ["Zr", 0.7824, 0.4748, 0.6622], ["O", 0.7881, 0.7369, 0.8548], ["O", 0.0682, 0.8867, 0.8591], ["O", 0.3019, 0.1262, 0.9092], ["O", 0.982, 0.4873, 0.9605]]}, "definitions": "The barrier for holes is the channel's valence edge less the insulator's, and that for electrons is the insulator's conduction edge less the channel's. By our own rule, the glass's valence edge passes over one filled level for every 20 anions, which in oxides usually puts it 0.2 to 0.7 eV under the highest, and with nitrogen can put it further. Its conduction edge passes over up to as many empty levels that are spread over fewer than ten atoms.", "run_times": ["r²SCAN and HSE06 on the channel's crystal (4 atoms): 11 s on 16 vCPUs (Intel Xeon).", "melt, quench and vibrations of the glass with PET-MAD, 6 runs (87 atoms): 1,608 to 2,473 s each on 4 vCPUs (AMD EPYC).", "r²SCAN relaxation of the glass in the DFT code, 6 runs (87 atoms): 138 to 310 s each on 16 vCPUs (AMD EPYC, Intel Xeon).", "levels of the glass in the DFT code, once with HSE06 and twice with dielectric-dependent PBE0, 6 runs (87 atoms): 218 to 367 s each on 16 vCPUs (AMD EPYC, Intel Xeon).", "melt and quench of the insulator on the channel with PET-MAD, 10 runs (293 atoms): 1,177 to 1,541 s each on 16 vCPUs (AMD EPYC).", "r²SCAN relaxation of the stack in the DFT code, 10 runs (383 atoms): 497 to 1,915 s each on 16 vCPUs (Intel Xeon)."]}